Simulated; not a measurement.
{"formula": "ScZrPt4Ga2", "space_group": "P-6m2", "property": "orbital make-up of the electronic states", "method": {"name": "r²SCAN, with Löwdin's projections of the states", "program": "our DFT code", "known_error": "In our tests on 61 crystals, our DFT code and VASP agreed within 0.05 eV on a centre and 1 point on a share nine times in ten, but another choice of orbitals often changes a share by 10 to 60% of itself, and typically moves a centre by 0.1 eV, or by 0.3 for an early metal's d and 0.7 for a metal's p."}, "notes": ["Our DFT code projects the states on free atoms' orbitals, made orthogonal by Löwdin's method, and our own script averages over energy, so counts and shares are approximate.", "A shell's centre is the mean energy of the middle 80% of its filled states, over all its element's atoms, and its marks are the means around their 10% and 90% points. Its count includes its share of the bonds, so a formally empty shell has one too.", "Energies are from the Fermi level, and states are counted down to −12 eV, or −17 for Sc 3d, Zr 4d, Ga 4s and Ga 4p. A shell may have gaps between its marks, so its centre is a mean and needn't be a level. Weight in a distant band can pull a mark far out, and the centre too.", "Densities of states are of both spins, and are converged to about 5%, except beside narrow peaks and in dips. Those at the Fermi level are averaged over about 0.1 eV, so beside a steep edge they take in its tail.", "The rest of the states lies in shells that aren't named, such as most elements' outer s, or in no orbital, as between the atoms. Most metals' empty p shells aren't projected on, so their neighbours' counts and shares take in part of that weight.", "The d shell of Sc is wide enough to take in part of the neighbours' states, so its weight in the filled states and at the Fermi level can be too high.", "These states are calculated without spin–orbit coupling, which would split Pt 5d."], "structure": {"cell": {"a": 4.274, "c": 8.669}, "sites": [["Sc", "1a", 0, 0, 0], ["Zr", "1d", "1/3", "2/3", 0.5], ["Pt", "2g", 0, 0, 0.34], ["Pt", "2h", "1/3", "2/3", 0.1633], ["Ga", "2i", "2/3", "1/3", 0.2407]], "relaxed_in": "r²SCAN", "starting_structure": "a calculated one from the Open Quantum Materials Database"}, "values": {"filled_shells": {"Sc 3d": {"electrons_per_atom": 1.7, "centre_eV": -2.49, "lower_mark_eV": -6.0, "upper_mark_eV": -0.3}, "Zr 4d": {"electrons_per_atom": 2.8, "centre_eV": -2.89, "lower_mark_eV": -6.1, "upper_mark_eV": -0.4}, "Pt 5d": {"electrons_per_atom": 8.9, "centre_eV": -3.73, "lower_mark_eV": -5.6, "upper_mark_eV": -1.8}, "Ga 4s": {"electrons_per_atom": 1.2, "centre_eV": -7.16, "lower_mark_eV": -9.3, "upper_mark_eV": -1.7}, "Ga 4p": {"electrons_per_atom": 2.4, "centre_eV": -3.71, "lower_mark_eV": -6.7, "upper_mark_eV": -0.4}}, "states_at_the_fermi_level_per_eV_per_atom": 0.5, "mean_states_per_eV_per_atom_in_ranges_from_the_fermi_level": {"−1.5 to 0 eV": 0.47, "−0.3 to 0 eV": 0.53, "0 to 0.3 eV": 0.49, "0 to 1.5 eV": 0.39}, "shares_at_the_fermi_level_percent": {"Ga 4p": 30, "Pt 5d": 19, "Zr 4d": 19, "Sc 3d": 15, "Ga 4s": 2, "the rest": 14}, "states_at_the_fermi_level_per_eV_per_atom_of_its_element": {"Sc 3d": 0.61, "Zr 4d": 0.74, "Pt 5d": 0.19, "Ga 4s": 0.034, "Ga 4p": 0.61}}, "ground_state": {"method": "r²SCAN", "program": "our DFT code", "energy_above_hull_meV_per_atom": 6, "magnetic_order": "none"}, "notes_on_the_results": {"notes": ["Within 1.5 eV of the Fermi level the density of states, per eV and atom and averaged over about 0.1 eV, is highest (0.89) at +1.35 eV. Within 1.5 eV of the Fermi level it is lowest (0.15) at +0.95 eV."]}, "run_times": {"this_property": ["Our DFT code, r²SCAN single point with density of states (8 atoms, 400 k-points, 2,592-point k-mesh for the density of states): 66 s on 4 vCPUs (AMD EPYC)."]}}